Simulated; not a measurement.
{"formula": "Na6MgS4", "space_group": "P6_3mc", "property": "point defect", "of": {"defect": "Mg on Na's site", "site": ["Na", "6c", 0.146, 0.854, 0]}, "method": {"name": "DD-RSH-CAM supercell at one k-point, with the atoms held where r²SCAN left them after a search in PBEsol, and corrected for its size", "program": "VASP 6.6.1, with our DFT code for the band gap and the permittivities, and pydefect 0.10.1 for the correction"}, "notes": ["This Mg has its usual valence at a charge of +1, so at −1 the last electrons may be trapped on the host's atoms beside it, or lie in its own 3s shell. Only the nearest neighbours are listed, so longer bonds may be left out.", "The remaining notes are on the crystal's structure and ground state.", "The gap in r²SCAN is typically 20 to 30% too narrow, by our tests."], "caution": "Some of these results are doubtful; see the notes after them.", "values": {"host_band_gap_eV": 4.86, "stable_charges": [1, -1], "further_charges_may_be_stable": true, "transition_levels": [{"charges": "+1/-1", "above_valence_band_eV": 4.66, "below_conduction_band_eV": 0.2}]}, "structure": {"cell": {"a": 9.001, "c": 6.933}, "sites": [["Na", "6c", 0.146, 0.854, 0], ["Na", "6c", 0.467, 0.533, 0.3301], ["Mg", "2b", "1/3", "2/3", 0.713], ["S", "2b", "1/3", "2/3", 0.0632], ["S", "6c", 0.1856, 0.8144, 0.6041]], "relaxed_in": "r²SCAN", "starting_structure": "a guess, made by putting other elements into another crystal's structure, and relaxing or resizing it with learned potentials"}, "ground_state": {"method": "r²SCAN", "program": "our DFT code", "energy_above_hull_meV_per_atom": 0, "magnetic_order": "none"}, "notes_on_the_results": {"notes": ["Charges from +1 to −1 were calculated, in a supercell of 66 atoms whose images lie 11.4 Å apart. There, at one mean-value k-point, away from Γ, VASP relaxed 13 defect structures with PBEsol, and then, with r²SCAN, the best at each charge that the defect held. A relaxation stops, often at its first step in the second functional, once it is predicted to gain under 4 meV more in the first or 8 meV in the second, and that gain is counted. One that runs out of steps may have up to 50 meV left. The size correction (after Kumagai and Oba) uses a static permittivity of 7.9. Of two sites it is on the one that is lowest at a charge of +1, by 0.33 eV in PBEsol. Its other charges were started only there, and on another site its levels may differ.", "VASP then ran DD-RSH-CAM on three of the defect's structures and on the perfect cell, with the atoms held. Those are the states that were stable in r²SCAN or might become so, and the hybrid hasn't tested any other charge. The valence-band top is the perfect cell's highest level, moved by r²SCAN's step from its k-point to the true top, and the gap of 4.9 eV is DD-RSH-CAM's by our DFT code. DD-RSH-CAM's share of exact exchange falls from 100% at short range to 30% at long range, which is the inverse of the crystal's electronic permittivity, and is half way between at 0.4 Å.", "As the Fermi level rises through the gap, the defect's charge goes from +1 to −1. (+1/−1) lies 4.66 eV above the valence-band top and 0.20 eV below the conduction-band bottom. It takes more than one electron at once (negative U), and there the charge 0 lies 0.13 eV higher by a hydrogen-like estimate.", "Counting from the valence-band top, the study from r²SCAN's energies, in HSE06's gap of 3.6 eV, has (+1/0) shallow, about 0.069 eV from the conduction-band bottom by a hydrogen-like model.", "At a charge of +1, it has 4 S at 2.51 to 2.56 Å and 2 Na at 3.22 to 3.26 Å, where Na had 4 S at 2.74 to 2.95 Å and 2 Na at 3.24 Å, and lies 0.3 Å off the site. At a charge of −1, it has 3 S at 2.66 to 2.79 Å and 2 Na at 3.04 to 3.07 Å, where Na had 4 S at 2.74 to 2.95 Å and 2 Na at 3.24 Å (of which 2 Na are now 3.55 Å away and 1 S is now 4.09 Å away), and lies 1.1 Å off the site.", "In DD-RSH-CAM some of the charge is in a band at a charge of 0, so that state is left out.", "A charge of 0 came out stable in r²SCAN, and here its energy is only an estimate, so the level that skips it may be false."], "on_the_method": {"known_error": "This sort of defect wasn't checked systematically, but donors' levels deeper than 0.1 eV were 0.4 eV from measured ones on average, and anion vacancies' 0.2 eV."}}, "run_times": {"this_property": ["Our DFT code, r²SCAN DFPT permittivity and Born charges with their ground state (22 atoms, 36 k-points, further k-points of its own for the field's response): 34 s on 16 vCPUs (Intel Xeon).", "Our DFT code, RPA@r²SCAN dielectric matrix at one q-point with its ground state (22 atoms, 2 k-points, 2,029 empty bands, 150 eV screening cutoff): 2.2 min on 16 vCPUs (Intel Xeon).", "Our DFT code, DD-RSH-CAM single point (22 atoms, 12 k-points): 49 s on 16 vCPUs (Intel Xeon).", "Our DFT code, r²SCAN single point (22 atoms, 36 k-points): 21 s on 4 vCPUs (Intel Xeon).", "Our DFT code, HSE06 single point (22 atoms, 12 k-points): 41 s on 16 vCPUs (Intel Xeon).", "Our DFT code, r²SCAN single point with band energies (22 atoms, 80 k-points, bands at 4 k-points): 26 s on 4 vCPUs (Intel Xeon).", "Our DFT code, r²SCAN DFPT Γ-point phonons, permittivity and Born charges with their ground state (22 atoms, 36 k-points, further k-points of its own for the field's response): 86 s on 16 vCPUs (Intel Xeon).", "pydefect, finite-size charge corrections, 14 runs: 2 to 7 s each on 4 vCPUs, summing to 43 s.", "Its runs, timed or not, include those on the perfect crystal, and the semilocal search for the defect's structures."]}}